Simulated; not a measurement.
{"material": "amorphous SiO₂/largely crystalline HfO₂ with an oxide layer of 50% Nb and 50% Sc", "family": "dipole layers between amorphous silica and largely crystalline hafnia", "design": {"dopant": "Sc", "codopant": "Nb", "share": 50}, "added_cations_1e14_per_cm2": {"Nb": 3.63, "Sc": 3.63}, "method": "Learned potentials made this structure. NEP89 quenched the two films, and PET-MAD relaxed them, and then, with every mass set to 25 u, melted the middle of the stack at 5000 K, held it at 3200 K for 4.5 ps, cooled it to 1400 K in 9 ps and then to 100 K, and relaxed it. r²SCAN at 500 eV (PAW, Γ point, dipole correction) then relaxed it for up to 12 steps, towards 0.12 eV/Å. Atoms tagged 0 stayed where the potentials put them, and those tagged 2 moved as one body. The undoped stacks' and crystalline oxides' values were calculated beforehand in the DFT code, with the same PAW files. A threshold shift is the vacuum step of a blank, which is the same stack with a layer of HfO₂, less this stack's.", "check_against_measurements": "This method missed its check: for six elements, differences between mean shifts were 0.32 V off, where 0.25 was allowed and predicting no change gives 0.44. That supports a large change's direction, and not its size. The other quantities are unchecked. No measured shift was compared for Nb. Measured with Sc alone, in other stacks: −0.05 V for a whole film of its oxide, with fixed charge taken out (Adachi et al., ECS Transactions 11(4), 157, 2007).", "limits": "There is no silicon channel, gate metal or fixed charge, and the layer was put at the interface by hand. The potentials have no explicit long-range electrostatics. PET-MAD's energies favour large dipoles more than r²SCAN's do, so it probably exaggerates differences between layers. The slab's free faces can set its gap. The melt's height is fixed by an assumed volume for each oxide, which the added thickness mostly repeats.", "note": "This is one small glass. Its step scatters from glass to glass by 0.6 to 1.2 V, depending on the layer, so only the mean of many is a prediction. A state's shares are as the DFT code divides it among the atoms, and another division would give other shares.", "zero_of_the_shifts": "The blank only adds HfO₂ to HfO₂, which should shift nothing, yet its vacuum step lies 0.26 ± 0.05 V from that of the stack with no layer, for an unknown cause. So the zero of these shifts is unsure by about that much, and those from the blank were mostly more negative than the measured ones. This layer's mean shift is negative from the blank and positive from the stack with no layer, so the calculation doesn't show which way it moves a threshold.", "threshold_shift_of_all_cells_V": {"mean": -0.1, "standard_error": 0.065, "cells": 128, "mean_from_the_stack_with_no_layer": 0.164}, "r2SCAN": {"vacuum_step_hafnia_less_silica_eV": -0.809, "slab_gap_eV": 3.205, "highest_filled_state_shares": {"O": 0.94, "Si": 0.0, "Hf": 0.05, "Nb": 0.0, "Sc": 0.01}, "lowest_empty_state_shares": {"O": 0.32, "Si": 0.01, "Hf": 0.02, "Nb": 0.63, "Sc": 0.02}, "threshold_shift_V": -0.336, "largest_force_left_eV_per_angstrom": 0.077, "dopants": {"Nb": {"effective_coordination_number": 4.42, "oxygen_bond_angstrom": 1.907, "share_of_its_oxygens_on_Si": 0.38, "share_of_its_oxygens_on_Hf": 0.31}, "Sc": {"effective_coordination_number": 5.33, "oxygen_bond_angstrom": 2.126, "share_of_its_oxygens_on_Si": 0.35, "share_of_its_oxygens_on_Hf": 0.6}}, "Si_O_Si_bridges": 41, "oxygens_on_one_Si": 14, "O_O_bonds": 0}, "structure_from_the_learned_potentials": {"cell_angstrom": [10.5, 10.5, 29.0], "elements": "O O O O O O O O O Si O O Si Si O Si Si Si O O O O O O O Si O O O O O Si O O O O O O O O O O Si Si Si O Si O O O Si O O O Si Si O O Si Si Si O Si O Si Si O O Si O Si Si O Hf O O Hf Hf Hf O O Hf Hf O O O O Hf O O O O Hf Hf Hf Hf Hf O O O O Hf Hf O O O Hf O Hf O O O Hf Hf O O Hf O O Hf O Hf O O O Hf Hf O O O O O O Hf O O O O O O O O O O Nb O Nb O O O O O Sc O Sc Nb O Nb Sc O O O O O Sc O O O", "tags": "011011101101010001010010001001110010000111001101111111010001000001001111211122121221111211221111112221122222122211212222221212211111221222121111111111111111111111111111", "positions_angstrom": [[2.528, 2.356, 7.886], [2.813, 8.774, 10.635], [0.515, 0.044, 10.429], [9.384, 2.866, 5.613], [10.427, 1.583, 15.54], [9.417, 1.732, 11.689], [4.962, 6.709, 14.86], [5.701, 1.542, 8.271], [4.326, 10.437, 12.072], [1.712, 7.704, 10.094], [9.777, 0.232, 5.882], [1.821, 6.446, 11.149], [1.121, 2.605, 8.66], [9.063, 1.384, 16.449], [4.651, 5.591, 5.343], [5.046, 5.304, 8.497], [5.757, 1.38, 6.658], [9.871, 9.558, 9.88], [10.267, 6.33, 7.698], [8.908, 2.612, 17.496], [6.161, 8.542, 8.0], [0.676, 4.146, 8.503], [7.072, 7.65, 13.453], [8.3, 8.687, 6.331], [2.06, 7.514, 8.484], [2.782, 2.344, 6.267], [4.325, 7.845, 12.642], [6.246, 7.569, 5.558], [6.214, 5.723, 7.465], [8.492, 10.01, 10.634], [0.129, 8.135, 10.123], [8.283, 6.276, 10.839], [2.756, 3.814, 5.579], [6.211, 10.37, 6.184], [7.445, 2.016, 10.072], [10.495, 1.789, 7.818], [9.468, 9.701, 8.337], [2.093, 6.323, 6.174], [4.251, 1.66, 6.045], [5.51, 8.853, 10.502], [1.177, 2.393, 10.296], [7.61, 7.368, 9.832], [6.706, 8.83, 6.504], [8.045, 3.649, 6.199], [4.201, 8.964, 11.447], [5.058, 2.094, 10.931], [3.29, 5.213, 6.162], [6.986, 5.614, 11.577], [1.696, 4.351, 13.517], [4.995, 6.59, 9.48], [5.293, 1.21, 12.269], [5.61, 3.992, 9.283], [0.633, 9.405, 15.549], [9.017, 9.281, 13.471], [1.117, 7.121, 7.212], [8.074, 0.993, 11.172], [1.428, 1.684, 5.618], [7.371, 4.934, 5.371], [9.78, 4.975, 8.464], [0.483, 1.354, 11.375], [6.162, 5.963, 5.86], [6.855, 2.518, 6.223], [9.676, 9.382, 6.766], [8.59, 4.231, 7.639], [10.389, 1.69, 6.186], [6.1, 7.818, 9.425], [3.717, 4.89, 7.692], [0.492, 8.458, 6.521], [8.724, 7.706, 13.388], [9.204, 5.293, 9.951], [5.934, 2.438, 9.604], [8.383, 7.164, 16.204], [3.498, 9.232, 23.657], [3.42, 9.528, 18.309], [5.599, 3.028, 16.379], [2.732, 9.639, 14.025], [1.749, 2.831, 23.227], [1.75, 8.08, 23.224], [3.28, 4.458, 18.154], [7.001, 6.791, 23.593], [3.434, 8.129, 19.738], [3.498, 5.416, 22.126], [5.249, 8.079, 23.225], [5.033, 1.901, 13.684], [1.112, 1.068, 12.849], [3.593, 8.6, 16.462], [6.96, 6.159, 20.031], [0.003, 0.166, 22.126], [6.845, 0.338, 19.748], [8.703, 4.749, 18.822], [10.497, 3.982, 23.65], [5.248, 9.546, 21.837], [1.681, 1.766, 19.438], [5.232, 1.641, 19.509], [5.149, 6.852, 19.512], [0.008, 9.551, 18.52], [4.809, 1.43, 15.612], [8.271, 8.577, 18.956], [10.5, 6.792, 23.593], [3.5, 1.542, 23.599], [1.75, 4.295, 21.835], [7.051, 9.721, 18.033], [5.604, 5.012, 16.035], [8.752, 9.55, 21.833], [1.751, 1.569, 21.645], [8.752, 6.821, 21.639], [8.749, 2.829, 23.22], [0.0, 9.234, 23.651], [8.533, 2.914, 19.49], [6.996, 3.98, 23.646], [5.246, 1.567, 21.639], [7.0, 1.54, 23.59], [8.872, 6.717, 19.532], [1.696, 7.03, 19.594], [5.249, 6.818, 21.641], [4.996, 5.587, 17.916], [5.248, 2.83, 23.22], [8.749, 4.299, 21.832], [8.755, 1.57, 21.637], [10.499, 5.415, 22.125], [1.752, 6.817, 21.642], [7.0, 0.164, 22.124], [0.005, 8.11, 19.919], [3.499, 3.983, 23.652], [5.511, 8.511, 18.414], [6.998, 5.416, 22.125], [3.499, 0.165, 22.13], [1.764, 5.809, 17.956], [3.542, 0.347, 19.972], [1.748, 0.285, 18.051], [3.447, 5.595, 19.971], [1.683, 3.143, 17.649], [1.752, 9.544, 21.833], [8.751, 8.082, 23.221], [5.362, 9.908, 14.869], [3.499, 6.79, 23.597], [10.5, 1.541, 23.596], [5.247, 4.297, 21.83], [6.566, 3.06, 19.576], [7.0, 9.232, 23.65], [3.554, 2.847, 19.344], [0.154, 0.335, 20.006], [0.146, 5.636, 19.988], [7.325, 5.996, 16.443], [2.44, 5.852, 12.898], [1.569, 8.312, 17.932], [4.044, 8.473, 14.726], [2.21, 6.985, 14.408], [6.916, 0.725, 12.337], [5.004, 0.534, 17.623], [6.398, 4.739, 14.109], [2.753, 1.495, 15.454], [0.089, 4.441, 18.042], [7.714, 0.999, 15.587], [7.405, 9.905, 14.439], [1.332, 0.304, 14.673], [7.642, 8.645, 16.168], [5.841, 6.068, 13.054], [1.732, 3.546, 15.538], [3.449, 4.481, 16.079], [0.44, 4.955, 16.033], [9.281, 7.019, 14.794], [4.172, 5.23, 12.543], [0.085, 2.971, 19.636], [0.947, 6.924, 16.191], [9.186, 6.892, 12.063], [9.613, 7.071, 17.326], [9.071, 0.097, 17.495]]}, "structure_after_r2SCAN": {"cell_angstrom": [10.5, 10.5, 29.0], "elements": "O O O O O O O O O Si O O Si Si O Si Si Si O O O O O O O Si O O O O O Si O O O O O O O O O O Si Si Si O Si O O O Si O O O Si Si O O Si Si Si O Si O Si Si O O Si O Si Si O Hf O O Hf Hf Hf O O Hf Hf O O O O Hf O O O O Hf Hf Hf Hf Hf O O O O Hf Hf O O O Hf O Hf O O O Hf Hf O O Hf O O Hf O Hf O O O Hf Hf O O O O O O Hf O O O O O O O O O O Nb O Nb O O O O O Sc O Sc Nb O Nb Sc O O O O O Sc O O O", "tags": "011011101101010001010010001001110010000111001101111111010001000001001111211122121221111211221111112221122222122211212222221212211111221222121111111111111111111111111111", "positions_angstrom": [[2.528, 2.356, 7.886], [2.756, 8.826, 10.587], [0.466, 0.06, 10.439], [9.384, 2.866, 5.613], [10.306, 1.627, 15.327], [9.38, 1.75, 11.677], [4.863, 6.725, 14.707], [5.701, 1.542, 8.271], [4.269, 10.46, 12.026], [1.675, 7.732, 10.067], [9.777, 0.232, 5.882], [1.776, 6.44, 11.056], [1.121, 2.605, 8.66], [8.923, 1.478, 16.218], [4.651, 5.591, 5.343], [5.046, 5.304, 8.497], [5.757, 1.38, 6.658], [9.835, 9.575, 9.882], [10.267, 6.33, 7.698], [8.792, 2.708, 17.258], [6.161, 8.542, 8.0], [0.676, 4.146, 8.503], [6.978, 7.695, 13.281], [8.3, 8.687, 6.331], [2.06, 7.514, 8.484], [2.782, 2.344, 6.267], [4.278, 7.851, 12.525], [6.246, 7.569, 5.558], [6.214, 5.723, 7.465], [8.438, 10.043, 10.589], [0.097, 8.157, 10.106], [8.254, 6.266, 10.788], [2.756, 3.814, 5.579], [6.211, 10.37, 6.184], [7.432, 2.067, 10.061], [10.495, 1.789, 7.818], [9.468, 9.701, 8.337], [2.093, 6.323, 6.174], [4.251, 1.66, 6.045], [5.478, 8.895, 10.449], [1.161, 2.395, 10.282], [7.597, 7.376, 9.796], [6.706, 8.83, 6.504], [8.045, 3.649, 6.199], [4.155, 9.0, 11.373], [4.993, 2.1, 10.845], [3.29, 5.213, 6.162], [6.954, 5.587, 11.486], [1.553, 4.308, 13.295], [4.985, 6.596, 9.474], [5.221, 1.247, 12.193], [5.623, 4.005, 9.267], [0.493, 9.417, 15.456], [8.92, 9.343, 13.322], [1.117, 7.121, 7.212], [8.04, 1.022, 11.143], [1.428, 1.684, 5.618], [7.371, 4.934, 5.371], [9.78, 4.975, 8.464], [0.446, 1.384, 11.359], [6.162, 5.963, 5.86], [6.855, 2.518, 6.223], [9.676, 9.382, 6.766], [8.59, 4.231, 7.639], [10.389, 1.69, 6.186], [6.085, 7.827, 9.417], [3.717, 4.89, 7.692], [0.492, 8.458, 6.521], [8.626, 7.77, 13.249], [9.194, 5.274, 9.939], [5.927, 2.457, 9.578], [8.258, 7.243, 16.03], [3.339, 9.364, 23.382], [3.281, 9.619, 18.091], [5.463, 3.088, 16.324], [2.575, 9.594, 13.895], [1.59, 2.964, 22.951], [1.591, 8.213, 22.949], [3.111, 4.555, 17.882], [6.842, 6.923, 23.318], [3.282, 8.234, 19.51], [3.339, 5.549, 21.851], [5.09, 8.212, 22.95], [4.949, 2.003, 13.562], [1.109, 1.137, 12.807], [3.509, 8.576, 16.299], [6.796, 6.267, 19.756], [-0.156, 0.299, 21.85], [6.733, 0.492, 19.485], [8.543, 4.817, 18.606], [10.338, 4.114, 23.375], [5.089, 9.679, 21.562], [1.523, 1.869, 19.166], [5.095, 1.784, 19.254], [4.99, 6.954, 19.256], [-0.131, 9.637, 18.252], [4.698, 1.514, 15.479], [8.114, 8.672, 18.712], [10.341, 6.925, 23.318], [3.342, 1.674, 23.324], [1.591, 4.428, 21.56], [6.911, 9.828, 17.809], [5.512, 5.056, 15.877], [8.593, 9.683, 21.558], [1.593, 1.701, 21.37], [8.594, 6.954, 21.363], [8.59, 2.962, 22.944], [-0.159, 9.366, 23.375], [8.385, 2.984, 19.284], [6.838, 4.112, 23.371], [5.087, 1.7, 21.364], [6.842, 1.673, 23.314], [8.712, 6.812, 19.274], [1.542, 7.124, 19.325], [5.09, 6.951, 21.366], [4.807, 5.711, 17.656], [5.089, 2.962, 22.945], [8.59, 4.431, 21.556], [8.596, 1.703, 21.362], [10.34, 5.548, 21.849], [1.593, 6.95, 21.366], [6.841, 0.296, 21.849], [-0.146, 8.219, 19.654], [3.34, 4.115, 23.377], [5.383, 8.622, 18.214], [6.84, 5.548, 21.849], [3.34, 0.297, 21.855], [1.61, 5.899, 17.673], [3.397, 0.473, 19.709], [1.614, 0.38, 17.781], [3.278, 5.697, 19.698], [1.508, 3.227, 17.414], [1.593, 9.677, 21.558], [8.592, 8.215, 22.946], [5.241, 9.975, 14.72], [3.34, 6.923, 23.321], [10.341, 1.673, 23.321], [5.088, 4.429, 21.555], [6.425, 3.194, 19.384], [6.841, 9.364, 23.374], [3.41, 2.953, 19.069], [-0.007, 0.453, 19.718], [-0.004, 5.745, 19.714], [7.204, 6.079, 16.29], [2.363, 5.805, 12.779], [1.45, 8.409, 17.698], [3.965, 8.509, 14.568], [2.113, 6.96, 14.247], [6.842, 0.752, 12.269], [4.878, 0.591, 17.402], [6.359, 4.773, 13.99], [2.658, 1.501, 15.322], [-0.103, 4.526, 17.791], [7.569, 1.103, 15.357], [7.281, 9.978, 14.248], [1.239, 0.313, 14.599], [7.526, 8.718, 15.961], [5.768, 6.075, 12.918], [1.55, 3.569, 15.319], [3.318, 4.478, 15.818], [0.289, 5.014, 15.782], [9.174, 7.077, 14.644], [4.109, 5.222, 12.427], [-0.06, 3.088, 19.408], [0.821, 6.988, 15.974], [9.15, 6.913, 11.984], [9.486, 7.137, 17.141], [8.926, 0.184, 17.24]]}, "run_times": ["melt and quench of 2 cells with the learned potential PET-MAD, 64 runs (168 atoms): 2,104 to 5,550 s each on 4 vCPUs (AMD EPYC, Intel Xeon).", "r²SCAN relaxation, 128 runs (168 atoms): 101 to 1,248 s each on 16 vCPUs (AMD EPYC, Intel Xeon).", "HSE06 single point, 4 runs (168 atoms): 422 to 907 s each on 16 vCPUs (AMD EPYC, Intel Xeon)."]}